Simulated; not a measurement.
{"formula": "KBr·H2O", "space_group": "Pmma", "property": "Bader charges", "method": {"name": "r²SCAN+rVV10, with Bader's analysis of the density", "program": "our DFT code", "known_error": "In our tests on over 100 crystals, our DFT code's and VASP's mean charges of an element differed by 0.01 e in the median, and by about 0.3 e at most, in perchlorates, where our DFT code's match a calculation with all the electrons."}, "notes": ["A Bader charge is not an oxidation state: in a salt it's usually smaller, and in an alloy it also counts how the atoms share the space.", "Our own script averages the atoms' charges, and gives any maximum of the density on a bond between two like atoms of a non-metal or metalloid to those atoms.", "The remaining notes are on the crystal's structure and ground state.", "The gap in r²SCAN+rVV10 is typically 20 to 30% too narrow, by our tests."], "values": {"mean_charges_e": {"K": 0.86, "O": -1.25, "H": 0.59, "Br": -0.79}, "mean_basin_volumes_Å3": {"K": 21.8, "O": 22.1, "H": 2.5, "Br": 46.5}}, "structure": {"cell": {"a": 8.012, "b": 4.582, "c": 5.496}, "sites": [["K", "2a", 0, 0, 0], ["O", "2e", 0.25, 0, 0.3363], ["H", "4k", 0.25, 0.1668, 0.4465], ["Br", "2f", 0.25, 0.5, 0.7737]], "relaxed_in": "r²SCAN+rVV10", "starting_structure": "a calculated one, made by putting other elements into a structure from the Materials Project or the Crystallography Open Database and relaxing it with the learned potential PET-OMat"}, "ground_state": {"method": "r²SCAN+rVV10", "program": "our DFT code", "energy_above_hull_meV_per_atom": 30, "magnetic_order": "none"}, "notes_on_the_results": {"notes": ["The basins leave out 5% of the cell, where the density is under 0.001 electrons per bohr³."]}, "run_times": {"this_property": ["Our DFT code, r²SCAN+rVV10 single point with Bader charges (10 atoms, 180 k-points): 11 s on 4 vCPUs (Intel Xeon)."]}}